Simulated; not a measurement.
{"formula": "LiH", "space_group": "Fm-3m", "property": "the elastic constants, and the bulk, shear and Young's moduli", "method": {"name": "small strains, starting from the crystal as relaxed in rev-vdW-DF2", "program": "VASP 6.6.1", "run_in": "rev-vdW-DF2", "as_run": ["VASP strained the relaxed crystal, in rev-vdW-DF2."], "in_general": "The cell is strained slightly along each independent direction, its atoms are relaxed, and the elastic constants are read from the stresses, in the ground state's own method and magnetic order. The moduli are Hill's means for a dense polycrystal at 0 K. They say how a perfect crystal gives at first, and nothing of when it yields or breaks. Our DFT code, VASP or ABINIT gives the forces and stresses, and our own scripts fit the constants to them. Outside our DFT code they also relax the atoms, and they correct VASP's stress for its cutoff."}, "notes": ["VASP strained the relaxed crystal, in rev-vdW-DF2."], "values": {"bulk_modulus_in_GPa": 36, "shear_modulus_in_GPa": 43, "Young's_modulus_in_GPa": 92}, "structure": {"cell": {"a": 4.006}, "sites": [["Li", "4a", 0, 0, 0], ["H", "4b", 0.5, 0.5, 0.5]], "relaxed_in": "rev-vdW-DF2", "starting_structure": "a measured one, of the deuterated compound, from the Crystallography Open Database"}, "notes_on_the_results": {"notes": ["Elastic constants in GPa (atoms relaxed under strains of about 1%): C₁₁ = 81.5, C₁₂ = 12.6, C₄₄ = 49.7.", "A polycrystal, by Hill's mean: bulk modulus 35.5 GPa, shear modulus 42.9 GPa, Young's modulus 91.8 GPa, Poisson's ratio 0.07."]}, "run_times": {"this_calculation": ["The learned potential PET-OMat, finite-difference Hessian to precondition DFT's relaxation, 2 runs (2 atoms): 1 s each on 4 vCPUs (AMD EPYC).", "VASP, rev-vdW-DF2 relaxation in a fixed cell for the elastic constants, 2 runs (2 atoms, 10×10×10 k-mesh, 1 step): 14 to 15 s each on 16 vCPUs (AMD EPYC).", "Together these used 7.9 vCPU-minutes."]}}